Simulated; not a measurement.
{"formula": "Ba2LaInS5", "space_group": "Cmc2_1", "property": "effective masses", "method": {"name": "r²SCAN+rVV10 without spin–orbit coupling or phonons, as the bare bands' conductivity masses, averaged over each edge's carriers at 300 K", "program": "The DFT code and BoltzTraP2 26.3.1", "known_error": "In our tests against HSE06 with spin–orbit coupling, r²SCAN's mean masses were 8% off for the electrons of 12 semiconductors and 13% off for the holes of nine, which were mostly too light."}, "notes": ["A carrier's mass is the harmonic mean over directions.", "The distance to the next band is the least at one k-point, among the states within 0.1 eV of the edge.", "Spin–orbit coupling on its heavy atoms can change the masses markedly.", "The remaining notes are on the crystal's structure and ground state.", "The gap in r²SCAN+rVV10 is typically 20 to 30% too narrow, by our tests."], "values": {"electron_mass_mₑ": 0.35, "electron_masses_by_direction_mₑ": {"along a": 0.22, "along c": 0.4, "along b": 0.7}, "electron_density_of_states_mass_mₑ": 0.37, "effective_density_of_conduction_states_at_300_K_per_cm3": 5.7e+18, "conduction_bottom_at": "Γ", "distance_to_the_next_conduction_band_eV": 0.52, "hole_mass_mₑ": 1.5, "hole_masses_by_direction_mₑ": {"along b": 0.61, "along a": 4.6, "along c": 6.6}, "hole_density_of_states_mass_mₑ": 2.2, "effective_density_of_valence_states_at_300_K_per_cm3": 8.2e+19, "valence_top_at": "Γ", "distance_to_the_next_valence_band_eV": 0.0}, "structure": {"cell": {"a": 4.232, "b": 18.173, "c": 12.894}, "sites": [["Ba", "4a", 0, 0.1118, 0], ["Ba", "4a", 0, 0.1312, 0.3706], ["La", "4a", 0, 0.2122, 0.6669], ["In", "4a", 0, 0.4569, 0.2416], ["S", "4a", 0, 0.0461, 0.6359], ["S", "4a", 0, 0.2882, 0.0197], ["S", "4a", 0, 0.3214, 0.3154], ["S", "4a", 0, 0.365, 0.6831], ["S", "4a", 0, 0.493, 0.9148]], "relaxed_in": "r²SCAN+rVV10", "starting_structure": "a calculated one from the Alexandria database"}, "ground_state": {"method": "r²SCAN+rVV10", "program": "dft", "energy_above_hull_meV_per_atom": 24, "magnetic_order": "none"}, "run_times": {"this_property": ["r²SCAN+rVV10 single point with band energies, 6 runs (18 atoms, 20 k-points): from 21 s (bands at 28 k-points) to 1.7 min (bands at 320 k-points) on 16 vCPUs (AMD EPYC), summing to 6.2 min.", "BoltzTraP2, band interpolation and Boltzmann transport (18 atoms, 9 bands, 396 irreducible k-points): 16 s on 4 vCPUs (AMD EPYC).", "Together these used 1.7 vCPU-hours."]}}